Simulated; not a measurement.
{"title": "First ligand exchange, on hydroxylated α-Al₂O₃(0001), with 15.3 bridging OH per nm²: GeF₄ binds at O–H and loses F as HF", "sort": "first ligand exchange", "process": "Steps of this sort occur in a precursor's half-cycle of atomic layer deposition. These molecules and this surface are one of many combinations that were calculated for comparison, and need not be a working process.", "equation": "O–H* + GeF₄ → O–GeF₃* + HF", "notation": "A star marks what is bound to the surface.", "surface": "hydroxylated α-Al₂O₃(0001), with 15.3 bridging OH per nm²", "molecules": ["GeF₄, germanium tetrafluoride", "HF, hydrogen fluoride"], "series": [{"series": "on several surfaces: GeF₄ binds at X–H and loses F as HF", "what_changes": "the surface", "here": "hydroxylated α-Al₂O₃(0001), with 15.3 bridging OH per nm²"}, {"series": "on hydroxylated α-Al₂O₃(0001), with 15.3 bridging OH per nm²: MF₄ binds at O–H and loses F as HF", "what_changes": "the central atom M", "here": "Ge"}, {"series": "on hydroxylated α-Al₂O₃(0001), with 15.3 bridging OH per nm²: GeL₄ binds at O–H and loses L as HL", "what_changes": "the ligand L", "here": "F"}], "method": {"slab": "The slab was cut from the bulk crystal, with 4 Al–O₃–Al layers, of which the lowest is held. Each outer Al was replaced by three H. Its back is bare and relaxed. The cell has r²SCAN+rVV10's own lattice constants. For this record DFT relaxed all but the 35 held atoms of the slab's 154 (Al₄₉H₂₁O₈₄), in a periodic cell of 12.58 by 12.58 Å at 120° (1.37 nm²) that is 25 Å high. Any DFT that went into making the slab beforehand, as for its lattice constants, was done in our DFT code, another plane-wave PAW code.", "dft": "Plane-wave PAW DFT in VASP 6.6.1, with a cutoff of 500 eV, the Γ point alone, Gaussian smearing of 0.01 eV and a dipole correction. Each gas is one molecule in a box, at the same cutoff. The PAW datasets are VASP's Al, F_GW_new, Ge_d, H_GW and O_GW_new, whose projectors are applied in real space on slabs. Structures were converged on r²SCAN+rVV10's own forces, to 0.03 eV/Å unless a doubt says otherwise, by our optimiser, in which a learned potential only chooses the next point. Each energy is then a single point from a fresh start, with its total moment held at a whole number. Where a closed shell on a slab had orbitals that polarise easily, or a narrow gap, a start with opposed moments was tried too, and a triplet if that won, if the gap was narrow or, in r²SCAN+rVV10, if one atom had filled and empty levels close together. A molecule with a small gap was tried at other total moments. Other methods began from r²SCAN+rVV10's moments, and on a slab kept an open shell's total. The lowest state is given, and that search can miss a lower one. The values in HSE06-D3(BJ), rev-vdW-DF2 and RPBE are such single points on r²SCAN+rVV10's structures, and not those methods' own minima or saddles. RPBE has no dispersion term, so can put a state that dispersion binds, as it does a large adsorbed molecule, far too high. Short launches in RPBE start each run, seed its spins, and print the charges of r²SCAN+rVV10's orbitals, which they then hold still. Their energies and forces, of which VASP can warn, aren't used.", "search": "Paths were searched with the potential PET-MAD (PET-MAD-S 1.6, learned from r²SCAN without spin), with D3(BJ) added. From 18 choices of reacting atoms it relaxed 203 poses with the bonds half made, tried to climb from 32 of them to saddles, and drove the bonds from 20 other starts, and found 41 paths, repeats included. The choices were of these sorts: at an OH bonded to two Al, with that group's own hydrogen; at an OH bonded to two Al, with the proton of a neighbour, an OH bonded to two Al. A second learned potential made 171 further searches for saddles and relaxed 200 poses of the adsorbed gas. 5 of the lowest paths were then tried in DFT. The record gives one that runs downhill from the gas if there is one, and otherwise the lowest, preferring those without side reactions. Each saddle has a negative curvature in DFT, and was followed down on both sides. A lower path, or another reaction altogether, may exist. Any barrier between the gas and the path's start wasn't searched for in DFT.", "zero_point_terms": "They are harmonic, from the vibrations of 13 atoms at and around the reacting bonds, with all the others held. Each is for r²SCAN+rVV10's own states, and needn't suit a method whose value is between others. DFT's are from central differences of 0.03 Å, which soften the turning of an X–H, so that a free H₂'s or HF's reads up to about 200i cm⁻¹. "}, "known_errors": ["This sort of step missed our check against measurements. Against 4 measured apparent activation energies, of silanes with silica's OH and of water with Al–CH₃, with zero-point terms added, r²SCAN+rVV10 was off by 0.27 eV on average (31% of their mean size), and too low in 2. On the same structures the error was 0.26 eV (30%) in HSE06-D3(BJ), 0.28 eV (33%) in rev-vdW-DF2, 0.48 eV (56%) in RPBE. Of 5 differences over 0.3 eV between those cases, r²SCAN+rVV10 had the right sign in 3, and was off by 0.45 eV (55%) on average. One reference was measured in supercritical CO₂, and one is our slope through two measured rates. No barrier of a metal precursor, or on a nitride, was checked. As a rough test of energies, one molecule's ligand exchanges in r²SCAN+rVV10 released this share of a whole cycle's measured heat, which includes the film's condensation: 72% for Al₂O₃. These checks, and any counts of repeated searches, are from calculations in our DFT code, another code. On our DFT code's structures for 81 cases, VASP's barriers and energies differed from that code's by a mean 0.016 eV in r²SCAN+rVV10 (1.4% of their mean size), by 0.009 eV or less in HSE06-D3(BJ) and RPBE (under 1%), and by 0.031 eV in rev-vdW-DF2 (3%). In the 38 quickest of 64 cases that were repeated whole, r²SCAN+rVV10's values differed by a median 0.013 eV (1%). But three of those searches ended with another path or site, and had values up to fourfold, or 1.5 eV, apart.", "In 97 random steps of this kind, searched with one potential, a second search with twice the tries found a path more than 0.1 eV lower, or one with no barrier, in 16, where barriers averaged 0.9 eV. Three slower ones hadn't ended, and neither search can find a mechanism that wasn't among its routes.", "In our DFT code, a finer k-mesh moved barriers and reaction energies by under 0.01 eV on average (under 1%), and by 0.17 eV at most.", "Energies are electronic ones, extrapolated to no smearing, with no zero-point, thermal or entropy terms and no spin–orbit coupling. They hold for this slab and coverage, and the slab's size wasn't varied for this case."], "doubts": ["Some of these results are doubtful; see the notes after them."], "reacting_bonds": {"site_and_mechanism": "at an OH bonded to two Al, with the proton of a neighbour, an OH bonded to two Al", "bonds_to_form": ["H144–F157", "Ge155–O128"], "bonds_to_break": ["O124–H144", "Ge155–F157"], "pairs_that_the_search_drew_together": ["H151–O124"], "bonds_free_to_break_or_stay": ["O128–H151"]}, "outcome": "Two saddles were found on the path. The path's largest rise is from intermediate 1 to the products apart.", "values": [{"quantity": "barrier", "definition": "The energy of saddle 2 less that of intermediate 1. It's the path's largest rise from a minimum to a later saddle. In RPBE, another of the path's saddles or minima gives a larger value, which is the one given.", "eV": {"r²SCAN+rVV10": 0.54, "HSE06-D3(BJ)": 0.45, "rev-vdW-DF2": 0.49, "RPBE": 0.33}, "agreement": "The slab's 3 methods with dispersion span 0.09 eV, or 17% of r²SCAN+rVV10's value.", "zero_point_term_to_add_eV": {"r²SCAN+rVV10": -0.04}}, {"quantity": "saddle's energy from the gas", "definition": "The energy of saddle 2 less that of the reactants apart. It's negative where the saddle lies below the gas's level.", "eV": {"r²SCAN+rVV10": -1.14, "HSE06-D3(BJ)": -1.05, "rev-vdW-DF2": -0.93, "RPBE": 0.11}, "agreement": "The slab's 3 methods with dispersion agree on the sign, and span 0.21 eV, or 18% of r²SCAN+rVV10's value. RPBE, without dispersion, has the opposite sign to r²SCAN+rVV10.", "zero_point_term_to_add_eV": {"r²SCAN+rVV10": 0.0}}, {"quantity": "reverse barrier, out of an earlier well", "definition": "The energy of saddle 1 less that of intermediate 1. It's the largest such rise on the way back from the path's end. Intermediate 1 comes before the step's own change is complete, and from the path's end back to it the largest rise is only 0.00 eV in r²SCAN+rVV10.", "eV": {"r²SCAN+rVV10": 0.36, "HSE06-D3(BJ)": 0.37, "rev-vdW-DF2": 0.3, "RPBE": 0.24}, "agreement": "The slab's 3 methods with dispersion span 0.07 eV, or 19% of r²SCAN+rVV10's value.", "zero_point_term_to_add_eV": {"r²SCAN+rVV10": -0.11}}, {"quantity": "largest rise", "definition": "Each method's own largest rise from one state to a later one, between the reactants and the products, among the states that it calculated. In r²SCAN+rVV10 it's from intermediate 1 to the products apart.", "eV": {"r²SCAN+rVV10": 1.21, "HSE06-D3(BJ)": 0.99, "rev-vdW-DF2": 1.07, "RPBE": 0.48}, "agreement": "The slab's 3 methods with dispersion span 0.22 eV, or 18% of r²SCAN+rVV10's value.", "zero_point_term_to_add_eV": {"r²SCAN+rVV10": -0.11}}, {"quantity": "adsorption energy", "definition": "The energy of the path's start less that of the reactants apart. It's negative where the gas binds. In that state O128–Ge155 formed already, though none of the step's bonds has parted. Places near the reacting sites were searched, and DFT also began from the lowest pose of a separate search over the whole face.", "eV": {"r²SCAN+rVV10": -1.54, "HSE06-D3(BJ)": -1.39, "rev-vdW-DF2": -1.3, "RPBE": -0.22}, "agreement": "The slab's 3 methods with dispersion agree on the sign, and span 0.24 eV, or 16% of r²SCAN+rVV10's value. RPBE, without dispersion, has the same sign as r²SCAN+rVV10.", "zero_point_term_to_add_eV": {"r²SCAN+rVV10": 0.02}}, {"quantity": "reaction energy", "definition": "The energy of the products apart less that of the reactants apart. It's negative where the step releases energy. The surface after was relaxed from this path's end, and may not be in its lowest form.", "eV": {"r²SCAN+rVV10": -0.46, "HSE06-D3(BJ)": -0.52, "rev-vdW-DF2": -0.35, "RPBE": 0.27}, "agreement": "The slab's 3 methods with dispersion agree on the sign, and span 0.17 eV, or 37% of r²SCAN+rVV10's value. RPBE, without dispersion, has the opposite sign to r²SCAN+rVV10.", "zero_point_term_to_add_eV": {"r²SCAN+rVV10": -0.08}}, {"quantity": "reaction energy to the lowest product found", "definition": "The same equation's energy, to the lowest product of a separate search over sites and conformers, which a learned potential proposed and DFT relaxed. No path to that product was calculated. This case's series take this value. Its route or site, before it relaxed: at an OH bonded to two Al, with that group's own hydrogen. In it O128 is bonded to Ge155, Al109 and Al100; Ge155 is bonded to F159, O128, F158, F156, O124 and O116.", "eV": {"r²SCAN+rVV10": -1.07, "HSE06-D3(BJ)": -0.99, "rev-vdW-DF2": -0.88, "RPBE": 0.06}, "agreement": "The slab's 3 methods with dispersion agree on the sign, and span 0.19 eV, or 18% of r²SCAN+rVV10's value. RPBE, without dispersion, has the opposite sign to r²SCAN+rVV10."}, {"quantity": "reaction energy before anything leaves", "definition": "The energy of the path's end less that of the reactants apart.", "eV": {"r²SCAN+rVV10": -1.14, "HSE06-D3(BJ)": -1.09, "rev-vdW-DF2": -0.95, "RPBE": 0.04}, "agreement": "The slab's 3 methods with dispersion agree on the sign, and span 0.19 eV, or 17% of r²SCAN+rVV10's value. RPBE, without dispersion, has the opposite sign to r²SCAN+rVV10.", "zero_point_term_to_add_eV": {"r²SCAN+rVV10": 0.0}}, {"quantity": "desorption energy of what leaves", "definition": "The energy of the products apart less that of the path's end. It includes the surface's relaxation afterwards, and no barrier to it was searched for.", "eV": {"r²SCAN+rVV10": 0.68, "HSE06-D3(BJ)": 0.57, "rev-vdW-DF2": 0.59, "RPBE": 0.23}, "agreement": "The slab's 3 methods with dispersion agree on the sign, and span 0.11 eV, or 16% of r²SCAN+rVV10's value. RPBE, without dispersion, has the same sign as r²SCAN+rVV10.", "zero_point_term_to_add_eV": {"r²SCAN+rVV10": -0.09}}], "rate_constants": {"about": "log₁₀ of rates in s⁻¹ over one saddle at one site, by harmonic transition-state theory. Each takes its method's energies, and r²SCAN+rVV10's quantum vibrations of the atoms that the zero-point terms cover, with those under 50 cm⁻¹ raised to that. The spread is that of the methods with dispersion. It isn't the whole error, since tunnelling, other paths, anharmonic motion and the other atoms' entropy are left out. None is given where a barrier is too low for the theory, or from a molecule that the method binds by under 3kT. They haven't been checked against measurements, and aren't rates of growth or etching.", "tables": [{"of": "From intermediate 1 over saddle 2. The products lie above this saddle, so the whole step can be far slower.", "rates": [{"celsius": 100, "log10_per_second": {"r²SCAN+rVV10": 6.2, "HSE06-D3(BJ)": 7.3, "rev-vdW-DF2": 6.7, "RPBE": 9.1}, "spread_in_decades": 1.1}, {"celsius": 200, "log10_per_second": {"r²SCAN+rVV10": 7.6, "HSE06-D3(BJ)": 8.5, "rev-vdW-DF2": 8.1, "RPBE": 10.0}, "spread_in_decades": 0.9}, {"celsius": 300, "log10_per_second": {"r²SCAN+rVV10": 8.6, "HSE06-D3(BJ)": 9.3, "rev-vdW-DF2": 8.9, "RPBE": 10.5}, "spread_in_decades": 0.7}, {"celsius": 400, "log10_per_second": {"r²SCAN+rVV10": 9.2, "HSE06-D3(BJ)": 9.9, "rev-vdW-DF2": 9.6, "RPBE": null}, "spread_in_decades": 0.7}]}, {"of": "Backwards from intermediate 1 over saddle 1.", "rates": [{"celsius": 100, "log10_per_second": {"r²SCAN+rVV10": 9.5, "HSE06-D3(BJ)": 9.3, "rev-vdW-DF2": 10.3, "RPBE": 11.1}, "spread_in_decades": 1.0}, {"celsius": 200, "log10_per_second": {"r²SCAN+rVV10": 10.3, "HSE06-D3(BJ)": 10.1, "rev-vdW-DF2": 10.9, "RPBE": 11.5}, "spread_in_decades": 0.8}, {"celsius": 300, "log10_per_second": {"r²SCAN+rVV10": 10.8, "HSE06-D3(BJ)": 10.7, "rev-vdW-DF2": 11.3, "RPBE": 11.8}, "spread_in_decades": 0.6}, {"celsius": 400, "log10_per_second": {"r²SCAN+rVV10": 11.1, "HSE06-D3(BJ)": 11.0, "rev-vdW-DF2": 11.6, "RPBE": 12.0}, "spread_in_decades": 0.6}]}]}, "notes": ["HSE06-D3(BJ)'s exact exchange is on VASP's coarser grid (PRECFOCK = Fast). "], "states": {"about": "All of these are r²SCAN+rVV10's, unless a key names another method. An atom's number is its place in the cell, and a bonded neighbour is any atom within about 1.3 times the sum of the covalent radii, which at a saddle can be a mere contact. Energies count from the surface before the step, with any arriving gas far away. An imaginary wavenumber is from DFT's curvature along a direction that the optimiser's model gave, so its size is roughly a lower limit. Stiff vibrations are the harmonic ones above 1300 cm⁻¹, of the atoms around the reacting bonds alone. A slab's gap and edges are those of the whole thin slab at its k-points, surface states and underside included, so they aren't the material's own. Where a molecule has no bound empty level, its LUMO is a state of its box. The dipole is the whole cell's, and is positive where its positive end is on top. Bader's charges are from VASP's smooth valence density, in basins that critic2 found, and in tests lay up to 0.23 e from those of our DFT code (about 6% of Si's, and 10% of H's). ", "in_order": [{"state": "the surface before the step", "is": "a minimum", "lengths_Å": {"O124–H144": 0.96, "H151–O124": 2.08, "O128–H151": 0.97}, "stiff_vibrations_per_cm": [3584, 3870], "bonded_neighbours_Å": {"O124": "H144 0.96, Al110 1.82, Al103 1.93", "O128": "H151 0.97, Al109 1.82, Al100 1.92", "H144": "O124 0.96", "H151": "O128 0.97"}, "bader_charges_e": {"O124": -1.47, "O128": -1.53, "H144": 0.63, "H151": 0.68}, "gap_eV": {"r²SCAN+rVV10": 4.97, "HSE06-D3(BJ)": 5.66}, "band_edges_from_the_vacuum_eV": {"r²SCAN+rVV10": {"highest_filled": -5.57, "lowest_empty": -0.6}, "HSE06-D3(BJ)": {"highest_filled": -6.32, "lowest_empty": -0.67}}, "dipole_e_Å": 0.85}, {"state": "the arriving gas", "is": "a molecule of GeF₄", "lengths_Å": {"Ge155–F157": 1.69}, "bonded_neighbours_Å": {"Ge155": "F159 1.69, F156 1.69, F157 1.69, F158 1.69", "F157": "Ge155 1.69"}, "bader_charges_e": {"Ge155": 2.69, "F157": -0.67}, "homo_lumo_gap_eV": {"r²SCAN+rVV10": 8.14, "HSE06-D3(BJ)": 9.74}}, {"state": "the path's start", "is": "a minimum", "energy_eV": -1.54, "lengths_Å": {"H144–F157": 2.15, "Ge155–O128": 1.84, "O124–H144": 0.96, "Ge155–F157": 1.75, "H151–O124": 2.17, "O128–H151": 1.01}, "stiff_vibrations_per_cm": [1383, 2921, 3830], "bonded_neighbours_Å": {"O124": "H144 0.96, Al110 1.80, Al103 1.90", "O128": "H151 1.01, Ge155 1.84, Al109 1.96, Al100 2.35", "H144": "O124 0.96", "H151": "O128 1.01", "Ge155": "F156 1.74, F157 1.75, F158 1.78, F159 1.79, O128 1.84", "F157": "Ge155 1.75"}, "bader_charges_e": {"O124": -1.5, "O128": -1.42, "H144": 0.67, "H151": 0.7, "Ge155": 2.68, "F157": -0.71, "sum over the atoms from the gas": -0.22}, "gap_eV": {"r²SCAN+rVV10": 4.73, "HSE06-D3(BJ)": 5.85}, "dipole_e_Å": 0.03, "other_bonds_since_the_reactants": "Al100–O128 parted"}, {"state": "saddle 1", "is": "a saddle", "energy_eV": -1.32, "lengths_Å": {"H144–F157": 1.97, "Ge155–O128": 1.81, "O124–H144": 0.97, "Ge155–F157": 1.76, "H151–O124": 1.28, "O128–H151": 1.23}, "angles_deg": {"O124–H144–F157": 131, "Ge155–F157–H144": 107, "F157–Ge155–O128": 105, "H151–O128–Ge155": 102}, "imaginary_wavenumber_per_cm": 878, "stiff_vibrations_per_cm": [1680, 3700], "bonded_neighbours_Å": {"O124": "H144 0.97, Al110 1.88, Al103 2.10", "O128": "H151 1.23, Ge155 1.81, Al109 1.96, Al100 2.20", "H144": "O124 0.97", "H151": "O128 1.23", "Ge155": "F156 1.75, F157 1.76, F158 1.79, F159 1.80, O128 1.81", "F157": "Ge155 1.76"}, "bader_charges_e": {"O124": -1.44, "O128": -1.41, "H144": 0.68, "H151": 0.65, "Ge155": 2.67, "F157": -0.72}, "gap_eV": {"r²SCAN+rVV10": 4.94, "HSE06-D3(BJ)": 6.02}, "dipole_e_Å": -0.04}, {"state": "intermediate 1", "is": "a minimum", "energy_eV": -1.68, "lengths_Å": {"H144–F157": 1.75, "Ge155–O128": 1.75, "O124–H144": 0.98, "Ge155–F157": 1.79, "H151–O124": 1.02, "O128–H151": 2.25}, "stiff_vibrations_per_cm": [1696, 2850, 3483], "bonded_neighbours_Å": {"O124": "H144 0.98, H151 1.02, Al110 1.95, Al103 2.10", "O128": "Ge155 1.75, Al109 1.84, Al100 1.99", "H144": "O124 0.98", "H151": "O124 1.02", "Ge155": "O128 1.75, F156 1.76, F157 1.79, F158 1.80, F159 1.80", "F157": "Ge155 1.79"}, "bader_charges_e": {"O124": -1.47, "O128": -1.46, "H144": 0.72, "H151": 0.71, "Ge155": 2.67, "F157": -0.74}, "gap_eV": {"r²SCAN+rVV10": 5.16, "HSE06-D3(BJ)": 6.16}, "dipole_e_Å": -0.08}, {"state": "saddle 2", "is": "a saddle", "energy_eV": -1.14, "lengths_Å": {"H144–F157": 1.01, "Ge155–O128": 1.72, "O124–H144": 1.42, "Ge155–F157": 2.63, "H151–O124": 0.98, "O128–H151": 2.27}, "angles_deg": {"O124–H144–F157": 161, "Ge155–F157–H144": 100, "F157–Ge155–O128": 90, "H151–O128–Ge155": 99}, "stiff_vibrations_per_cm": [1331, 2492, 3441], "bonded_neighbours_Å": {"O124": "H151 0.98, Al110 1.86, Al103 1.95", "O128": "Ge155 1.72, Al109 1.87, Al100 2.03", "H144": "F157 1.01", "H151": "O124 0.98", "Ge155": "F158 1.71, F159 1.73, F156 1.73, O128 1.72", "F157": "H144 1.01"}, "bader_charges_e": {"O124": -1.49, "O128": -1.41, "H144": 0.75, "H151": 0.68, "Ge155": 2.62, "F157": -0.81}, "gap_eV": {"r²SCAN+rVV10": 4.78, "HSE06-D3(BJ)": 5.93}, "dipole_e_Å": -0.06}, {"state": "the path's end", "is": "a minimum", "energy_eV": -1.14, "lengths_Å": {"H144–F157": 0.98, "Ge155–O128": 1.71, "O124–H144": 1.49, "Ge155–F157": 2.98, "H151–O124": 0.98, "O128–H151": 2.28}, "stiff_vibrations_per_cm": [2843, 3483], "bonded_neighbours_Å": {"O124": "H151 0.98, Al110 1.85, Al103 1.94", "O128": "Ge155 1.71, Al109 1.86, Al100 2.02", "H144": "F157 0.98", "H151": "O124 0.98", "Ge155": "F158 1.71, F159 1.73, F156 1.73, O128 1.71", "F157": "H144 0.98"}, "bader_charges_e": {"O124": -1.49, "O128": -1.4, "H144": 0.75, "H151": 0.68, "Ge155": 2.62, "F157": -0.81}, "gap_eV": {"r²SCAN+rVV10": 4.75, "HSE06-D3(BJ)": 5.91}, "dipole_e_Å": -0.08}, {"state": "the surface after the step", "is": "a minimum", "lengths_Å": {"Ge155–O128": 1.7, "H151–O124": 0.97, "O128–H151": 2.29}, "stiff_vibrations_per_cm": [3632], "bonded_neighbours_Å": {"O124": "H151 0.97, Al110 1.81, Al103 1.90", "O128": "Ge155 1.70, Al109 1.85, Al100 2.02", "H151": "O124 0.97", "Ge155": "O128 1.70, F158 1.71, F156 1.72, F159 1.74"}, "bader_charges_e": {"O124": -1.52, "O128": -1.39, "H151": 0.67, "Ge155": 2.61}, "gap_eV": {"r²SCAN+rVV10": 4.5, "HSE06-D3(BJ)": 5.65}, "band_edges_from_the_vacuum_eV": {"r²SCAN+rVV10": {"highest_filled": -6.43, "lowest_empty": -1.93}, "HSE06-D3(BJ)": {"highest_filled": -7.2, "lowest_empty": -1.55}}, "dipole_e_Å": 0.2}, {"state": "the leaving gas", "is": "a molecule of HF", "lengths_Å": {"H144–F157": 0.92}, "stiff_vibrations_per_cm": [4046], "bonded_neighbours_Å": {"H144": "F157 0.92", "F157": "H144 0.92"}, "bader_charges_e": {"H144": 0.75, "F157": -0.75}, "homo_lumo_gap_eV": {"r²SCAN+rVV10": 9.72, "HSE06-D3(BJ)": 10.73}}]}, "structures": {"about": "Positions in Å of the reacting groups and the atoms that hold them, with the vacuum along +z. The slab is periodic in its plane, so two bonded atoms may be printed a cell apart. The minima and saddles are r²SCAN+rVV10's.", "the path's start": "Al100 1.72 5.22 11.30; Al103 5.40 8.30 11.40; Al109 3.61 3.06 11.69; Al110 2.70 7.79 11.73; O124 4.24 7.33 12.55; O128 3.42 4.64 12.82; H144 4.38 7.41 13.49; H151 4.26 5.16 12.61; Ge155 3.37 4.61 14.66; F156 2.81 3.05 15.19; F157 3.90 6.18 15.20; F158 5.04 4.02 14.91; F159 1.69 5.20 14.84", "saddle 1": "Al100 1.71 5.21 11.34; Al103 5.43 8.28 11.34; Al109 3.61 3.14 11.71; Al110 2.65 7.80 11.70; O124 4.17 7.11 12.56; O128 3.35 4.78 12.75; H144 4.32 7.30 13.50; H151 3.91 5.86 12.57; Ge155 3.31 4.68 14.56; F156 2.74 3.12 15.10; F157 3.86 6.26 15.11; F158 4.97 4.09 14.88; F159 1.64 5.29 14.84", "saddle 2": "Al100 1.77 5.18 11.41; Al103 5.41 8.32 11.38; Al109 3.60 3.08 11.69; Al110 2.68 7.79 11.69; O124 4.24 7.33 12.59; O128 3.20 4.58 12.72; H144 3.80 7.26 13.94; H151 4.55 6.40 12.51; Ge155 3.32 4.36 14.42; F156 3.30 2.72 14.98; F157 3.30 6.97 14.76; F158 4.79 4.85 15.15; F159 1.84 4.87 15.16", "the path's end": "Al100 1.77 5.18 11.41; Al103 5.41 8.32 11.38; Al109 3.60 3.07 11.68; Al110 2.68 7.79 11.70; O124 4.24 7.35 12.60; O128 3.21 4.58 12.70; H144 3.77 7.43 14.01; H151 4.54 6.42 12.56; Ge155 3.33 4.34 14.39; F156 3.32 2.73 15.01; F157 3.27 7.28 14.84; F158 4.74 4.96 15.12; F159 1.89 4.95 15.13"}, "notes_on_the_results": {"doubts": ["This path's product lies 0.6 eV above the lowest that was found in r²SCAN+rVV10, so the rise to it is this path's alone, and the step's may be far lower.", "The barrier counts from intermediate 1, in which a bond has already changed, and which lies 0.14 eV below the whole adsorbed gas."]}, "run_times": ["search for the step's paths with the learned potential PET-MAD and D3(BJ) (159 atoms): 10,145 s on 16 vCPUs (AMD EPYC).", "first guesses at the step's saddles with the learned potential PET-MAD and D3(BJ) (159 atoms): 652 s on 16 vCPUs (AMD EPYC).", "searches for saddles and their ends with a learned potential, and not DFT, 3 runs (159 atoms): 31 to 542 s each on one shared H100.", "turning groups about their bonds, with no energies: 2 s on 4 vCPUs (AMD EPYC).", "relaxations with a learned potential, and not DFT, 2 runs (157 to 159 atoms): 35 to 47 s each on one shared H100.", "checks of the proposed structures with the learned potential PET-MAD and D3(BJ), 2 runs (159 atoms): 47 to 579 s each on 8 vCPUs (AMD EPYC).", "r²SCAN+rVV10 relaxation in VASP, with the learned potential PET-MAD choosing the steps, 11 runs (154 to 159 atoms): 405 to 755 s each on 32 vCPUs (AMD EPYC, Intel Xeon).", "r²SCAN+rVV10 single point in VASP, after a rough start in RPBE, 16 runs (154 to 159 atoms): 317 to 515 s each on 32 vCPUs (AMD EPYC, Intel Xeon).", "r²SCAN+rVV10 relaxation of a molecule in VASP, with the learned potential PET-MAD choosing the steps, 2 runs (2 to 5 atoms): 61 to 210 s each on 8 vCPUs (AMD EPYC, Intel Xeon).", "r²SCAN+rVV10 single point of a molecule in VASP, after a rough start in RPBE, 2 runs (2 to 5 atoms): 108 to 111 s each on 8 vCPUs (AMD EPYC, Intel Xeon).", "r²SCAN+rVV10 search for saddles and their ends in VASP, with the learned potential PET-MAD choosing the steps, 3 runs (159 atoms): 2,941 to 7,566 s each on 32 vCPUs (AMD EPYC, Intel Xeon).", "search for the lowest product with the learned potential PET-MAD and D3(BJ) (159 atoms): 735 s on 16 vCPUs (AMD EPYC).", "rev-vdW-DF2 single point in VASP, after a rough start in RPBE, 8 runs (154 to 159 atoms): 233 to 448 s each on 16 vCPUs (AMD EPYC).", "RPBE single point in VASP, after a rough start in RPBE, 8 runs (154 to 159 atoms): 197 to 391 s each on 16 vCPUs (AMD EPYC).", "HSE06-D3(BJ) single point in VASP, after a rough start in RPBE, 8 runs (154 to 159 atoms): 637 to 1,007 s each on 32 vCPUs (AMD EPYC, Intel Xeon).", "rev-vdW-DF2 single point of a molecule in VASP, after a rough start in RPBE, 2 runs (2 to 5 atoms): 34 to 58 s each on 8 vCPUs (AMD EPYC).", "RPBE single point of a molecule in VASP, after a rough start in RPBE, 2 runs (2 to 5 atoms): 18 to 29 s each on 8 vCPUs (AMD EPYC).", "HSE06-D3(BJ) single point of a molecule in VASP, after a rough start in RPBE, 2 runs (2 to 5 atoms): 24 to 36 s each on 8 vCPUs (AMD EPYC, Intel Xeon).", "r²SCAN+rVV10 force constants by finite differences in VASP, 7 runs (154 to 159 atoms): 4,346 to 11,566 s each on 32 vCPUs (AMD EPYC, Intel Xeon).", "r²SCAN+rVV10 force constants by finite differences in VASP, 2 runs (2 to 5 atoms): 383 to 1,181 s each on 8 vCPUs (AMD EPYC, Intel Xeon)."]}